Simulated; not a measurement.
{"formula": "C18H16N2", "space_group": "P-1", "property": "electric field gradients and quadrupole couplings", "method": {"name": "r²SCAN+rVV10", "program": "dft", "known_error": "In our tests on 74 crystals, 83 quadrupole couplings of various elements lay typically 10% from the measured ones, and within 25% four times in five, though small ones can be far off."}, "notes": ["The gradients are for atoms at rest. Vzz is the tensor's principal value of largest size. A coupling is the size of eQVzz/h, for the isotope's tabulated quadrupole moment Q (Stone, IAEA, INDC(NDS)-0833, 2021). A site's number counts its element's sites in the structure's order.", "Our tests had no ²H, and no ¹⁴N in a molecule. Where water or a CH₃, NH₃ or NH₄ group turns, a measured coupling is an average, and can be far smaller.", "The remaining notes are on the crystal's structure and ground state.", "In a crystal of molecules, the gap in r²SCAN+rVV10 was typically 35 to 45% narrower than by G₀W₀ in our tests."], "values": {"sites": {"C1": {"Vzz_1e21_V_per_m2": 3.34, "asymmetry": 0.18}, "C2": {"Vzz_1e21_V_per_m2": 3.27, "asymmetry": 0.32}, "C3": {"Vzz_1e21_V_per_m2": 0.72, "asymmetry": 0.71}, "C4": {"Vzz_1e21_V_per_m2": 0.97, "asymmetry": 0.44}, "C5": {"Vzz_1e21_V_per_m2": 2.76, "asymmetry": 0.06}, "C6": {"Vzz_1e21_V_per_m2": 2.69, "asymmetry": 0.28}, "C7": {"Vzz_1e21_V_per_m2": 3.31, "asymmetry": 0.21}, "C8": {"Vzz_1e21_V_per_m2": 0.82, "asymmetry": 0.47}, "C9": {"Vzz_1e21_V_per_m2": 3.05, "asymmetry": 0.11}, "C10": {"Vzz_1e21_V_per_m2": 2.94, "asymmetry": 0.12}, "C11": {"Vzz_1e21_V_per_m2": 2.61, "asymmetry": 0.32}, "C12": {"Vzz_1e21_V_per_m2": 2.98, "asymmetry": 0.1}, "C13": {"Vzz_1e21_V_per_m2": 2.79, "asymmetry": 0.16}, "C14": {"Vzz_1e21_V_per_m2": 0.75, "asymmetry": 0.75}, "C15": {"Vzz_1e21_V_per_m2": 3.28, "asymmetry": 0.32}, "C16": {"Vzz_1e21_V_per_m2": 3.0, "asymmetry": 0.14}, "C17": {"Vzz_1e21_V_per_m2": 2.71, "asymmetry": 0.08}, "C18": {"Vzz_1e21_V_per_m2": 2.72, "asymmetry": 0.19}, "H1": {"Vzz_1e21_V_per_m2": 2.75, "asymmetry": 0.02, "isotope": "2H", "quadrupole_coupling_size_MHz": 0.19, "highest_NQR_line_MHz": 0.143}, "H2": {"Vzz_1e21_V_per_m2": 2.74, "asymmetry": 0.02, "isotope": "2H", "quadrupole_coupling_size_MHz": 0.189, "highest_NQR_line_MHz": 0.143}, "H3": {"Vzz_1e21_V_per_m2": 2.8, "asymmetry": 0.02, "isotope": "2H", "quadrupole_coupling_size_MHz": 0.194, "highest_NQR_line_MHz": 0.146}, "H4": {"Vzz_1e21_V_per_m2": 2.81, "asymmetry": 0.07, "isotope": "2H", "quadrupole_coupling_size_MHz": 0.194, "highest_NQR_line_MHz": 0.149}, "H5": {"Vzz_1e21_V_per_m2": 2.91, "asymmetry": 0.05, "isotope": "2H", "quadrupole_coupling_size_MHz": 0.201, "highest_NQR_line_MHz": 0.153}, "H6": {"Vzz_1e21_V_per_m2": 2.74, "asymmetry": 0.02, "isotope": "2H", "quadrupole_coupling_size_MHz": 0.189, "highest_NQR_line_MHz": 0.143}, "H7": {"Vzz_1e21_V_per_m2": 2.73, "asymmetry": 0.02, "isotope": "2H", "quadrupole_coupling_size_MHz": 0.189, "highest_NQR_line_MHz": 0.142}, "H8": {"Vzz_1e21_V_per_m2": 2.76, "asymmetry": 0.01, "isotope": "2H", "quadrupole_coupling_size_MHz": 0.191, "highest_NQR_line_MHz": 0.144}, "H9": {"Vzz_1e21_V_per_m2": 2.91, "asymmetry": 0.07, "isotope": "2H", "quadrupole_coupling_size_MHz": 0.201, "highest_NQR_line_MHz": 0.154}, "H10": {"Vzz_1e21_V_per_m2": 2.89, "asymmetry": 0.04, "isotope": "2H", "quadrupole_coupling_size_MHz": 0.2, "highest_NQR_line_MHz": 0.152}, "H11": {"Vzz_1e21_V_per_m2": 2.76, "asymmetry": 0.01, "isotope": "2H", "quadrupole_coupling_size_MHz": 0.191, "highest_NQR_line_MHz": 0.144}, "H12": {"Vzz_1e21_V_per_m2": 2.91, "asymmetry": 0.07, "isotope": "2H", "quadrupole_coupling_size_MHz": 0.201, "highest_NQR_line_MHz": 0.154}, "H13": {"Vzz_1e21_V_per_m2": 2.82, "asymmetry": 0.07, "isotope": "2H", "quadrupole_coupling_size_MHz": 0.195, "highest_NQR_line_MHz": 0.15}, "H14": {"Vzz_1e21_V_per_m2": 2.92, "asymmetry": 0.07, "isotope": "2H", "quadrupole_coupling_size_MHz": 0.202, "highest_NQR_line_MHz": 0.155}, "H15": {"Vzz_1e21_V_per_m2": 2.76, "asymmetry": 0.03, "isotope": "2H", "quadrupole_coupling_size_MHz": 0.191, "highest_NQR_line_MHz": 0.145}, "H16": {"Vzz_1e21_V_per_m2": 2.9, "asymmetry": 0.07, "isotope": "2H", "quadrupole_coupling_size_MHz": 0.2, "highest_NQR_line_MHz": 0.154}, "N1": {"Vzz_1e21_V_per_m2": -9.29, "asymmetry": 0.29, "Vzz_axis": "at 42° to its shortest bond (to C)", "isotope": "14N", "quadrupole_coupling_size_MHz": 4.59, "highest_NQR_line_MHz": 3.77}, "N2": {"Vzz_1e21_V_per_m2": -9.37, "asymmetry": 0.26, "Vzz_axis": "at 42° to its shortest bond (to C)", "isotope": "14N", "quadrupole_coupling_size_MHz": 4.63, "highest_NQR_line_MHz": 3.78}}}, "structure": {"cell": {"a": 5.02, "b": 11.614, "c": 12.114, "alpha": 109.88, "beta": 100.35, "gamma": 101.22}, "sites": [["C", "2i", 0.0292, 0.0808, 0.4089], ["C", "2i", 0.0558, 0.1855, 0.2759], ["C", "2i", 0.0888, 0.7437, 0.6355], ["C", "2i", 0.1057, 0.813, 0.5475], ["C", "2i", 0.1205, 0.2061, 0.176], ["C", "2i", 0.126, 0.0861, 0.3043], ["C", "2i", 0.1727, 0.4246, 0.904], ["C", "2i", 0.216, 0.314, 0.9366], ["C", "2i", 0.2575, 0.1275, 0.1071], ["C", "2i", 0.2651, 0.0078, 0.2356], ["C", "2i", 0.2978, 0.4243, 0.8047], ["C", "2i", 0.3107, 0.5082, 0.7451], ["C", "2i", 0.3307, 0.0294, 0.1368], ["C", "2i", 0.382, 0.2479, 0.8512], ["C", "2i", 0.4198, 0.3232, 0.7732], ["C", "2i", 0.4273, 0.6106, 0.3771], ["C", "2i", 0.4424, 0.695, 0.3185], ["C", "2i", 0.45, 0.4902, 0.6542], ["H", "2i", -0.0054, 0.7509, 0.4531], ["H", "2i", 0.0307, 0.3569, 0.4124], ["H", "2i", 0.014, 0.2502, 0.9264], ["H", "2i", 0.0672, 0.2823, 0.152], ["H", "2i", 0.2149, 0.5859, 0.7708], ["H", "2i", 0.2699, 0.148, 0.7954], ["H", "2i", 0.298, 0.746, 0.6831], ["H", "2i", 0.322, 0.8525, 0.5479], ["H", "2i", 0.3069, 0.142, 0.0285], ["H", "2i", 0.3204, 0.9327, 0.2607], ["H", "2i", 0.3293, 0.3498, 0.0327], ["H", "2i", 0.3173, 0.6226, 0.4478], ["H", "2i", 0.3468, 0.7731, 0.3439], ["H", "2i", 0.4387, 0.9701, 0.0819], ["H", "2i", 0.4131, 0.7492, 0.0966], ["H", "2i", 0.4667, 0.5553, 0.6077], ["N", "2i", 0.052, 0.5098, 0.9537], ["N", "2i", 0.0558, 0.994, 0.4507]], "relaxed_in": "r²SCAN+rVV10", "starting_structure": "a measured one from the Crystallography Open Database"}, "ground_state": {"method": "r²SCAN+rVV10", "program": "dft", "energy_above_hull_meV_per_atom": 180, "magnetic_order": "none"}, "notes_on_the_results": {"notes": ["By Löwdin's projections, N1's p orbital along the axis of Vzz holds 1.56 electrons, and the two across it 1.11 each on average; N2's p orbital along the axis of Vzz holds 1.56 electrons, and the two across it 1.11 each on average. These counts move charge from anions to cations, so they compare only between sites with like neighbours, and to about 0.03 electron. In our tests such counts followed large changes of a gradient, but not always those of about 10%.", "The remaining notes are on the crystal's structure and ground state.", "Its volume ends 6% smaller than in the measured structure from which it began. The calculation leaves out thermal and zero-point expansion."]}, "run_times": {"this_property": ["r²SCAN+rVV10 single point with electric field gradients (72 atoms, 72 k-points): 35 s on 16 vCPUs (Intel Xeon).", "r²SCAN+rVV10 single point (72 atoms, 72 k-points): 57 s on 16 vCPUs (Intel Xeon).", "Together these used 25 vCPU-minutes."]}}